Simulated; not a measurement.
{"material": "amorphous SiO₂/largely crystalline HfO₂ with an oxide layer of 75% La and 25% Dy", "family": "dipole layers between amorphous silica and largely crystalline hafnia", "design": {"dopant": "La", "codopant": "Dy", "share": 25}, "added_cations_1e14_per_cm2": {"Dy": 1.81, "La": 5.44}, "method": "Learned potentials made this structure. NEP89 quenched the two films, and PET-MAD relaxed them, and then, with every mass set to 25 u, melted the middle of the stack at 5000 K, held it at 3200 K for 4.5 ps, cooled it to 1400 K in 9 ps and then to 100 K, and relaxed it. r²SCAN in our DFT code at 500 eV (PAW, Γ point, dipole correction) then relaxed it for up to 12 steps, towards 0.12 eV/Å. Atoms tagged 0 stayed where the potentials put them, and those tagged 2 moved as one body. The undoped stacks' and crystalline oxides' values were calculated beforehand in our DFT code, with the same PAW files. A threshold shift is the vacuum step of a blank, which is the same stack with a layer of HfO₂, less this stack's. The learned potential is poor for open 4f shells, so it melted Y in place of Dy, and only the DFT relaxation tells the two apart. There Dy is trivalent, with its 4f electrons held in the core, so their levels are left out of the gap.", "check_against_measurements": "This method missed its check: for six elements, differences between mean shifts were 0.32 V off, where 0.25 was allowed and predicting no change gives 0.44. That supports a large change's direction, and not its size. The other quantities are unchecked. Measured with Dy alone, in other stacks: about −0.25 V from a 1 nm cap, of which an unknown share reached the interface (Van Elshocht et al., Journal of Vacuum Science and Technology B 27, 209, 2009).", "limits": "There is no silicon channel, gate metal or fixed charge, and the layer was put at the interface by hand. The potentials have no explicit long-range electrostatics. PET-MAD's energies favour large dipoles more than r²SCAN's do, so it probably exaggerates differences between layers. The slab's free faces can set its gap. The melt's height is fixed by an assumed volume for each oxide, which the added thickness mostly repeats.", "note": "This is one small glass. Its step scatters from glass to glass by 0.6 to 1.2 V, depending on the layer, so only the mean of many is a prediction. A state's shares are as our DFT code divides it among the atoms, and another division would give other shares.", "caution": "Some of these results are doubtful; see the notes after them.", "zero_of_the_shifts": "The blank only adds HfO₂ to HfO₂, which should shift nothing, yet its vacuum step lies 0.26 ± 0.05 V from that of the stack with no layer, for an unknown cause. So the zero of these shifts is unsure by about that much, and those from the blank were mostly more negative than the measured ones.", "threshold_shift_of_all_cells_V": {"mean": -0.62, "standard_error": 0.06, "cells": 127, "mean_from_the_stack_with_no_layer": -0.359}, "r2SCAN": {"vacuum_step_hafnia_less_silica_eV": -0.136, "slab_gap_eV": 3.346, "highest_filled_state_shares": {"O": 0.96, "Si": 0.0, "Hf": 0.04, "Dy": 0.0, "La": 0.0}, "lowest_empty_state_shares": {"O": 0.48, "Si": 0.02, "Hf": 0.22, "Dy": 0.12, "La": 0.16}, "threshold_shift_V": -1.141, "largest_force_left_eV_per_angstrom": 0.063, "dopants": {"Dy": {"effective_coordination_number": 4.96, "oxygen_bond_angstrom": 2.256, "share_of_its_oxygens_on_Si": 0.22, "share_of_its_oxygens_on_Hf": 0.78}, "La": {"effective_coordination_number": 4.85, "oxygen_bond_angstrom": 2.395, "share_of_its_oxygens_on_Si": 0.64, "share_of_its_oxygens_on_Hf": 0.4}}, "Si_O_Si_bridges": 42, "oxygens_on_one_Si": 12, "O_O_bonds": 0}, "structure_from_the_learned_potentials": {"cell_angstrom": [10.5, 10.5, 30.0], "elements": "O O O O O O Si O Si Si Si O O O O O Si Si Si O O O O O O Si Si Si O O O Si O O O O Si O O O O Si O O O O Si Si O O Si Si O O Si O O O O O Si Si Si Si O O O Si O O O Si O O Hf O O Hf Hf Hf O O O Hf O O O O Hf O O O Hf O O Hf O O O O Hf O Hf O O Hf O O O O O O Hf Hf Hf O Hf Hf O O O Hf Hf O Hf O O O Hf O Hf O O O O O O O O Hf Hf O O Hf Dy O O O La O O La O O O La Dy O La O La La O O", "tags": "01000110010010111010110110011101111010000110111101110000110000011010101022221112112112212212212122211122122221112211111112221112121121212122221111111111111111111111", "positions_angstrom": [[2.609, 7.785, 8.502], [10.058, 1.212, 13.695], [5.663, 5.964, 8.718], [4.306, 8.141, 6.553], [8.296, 1.01, 6.39], [6.721, 9.618, 16.588], [7.55, 3.718, 10.687], [8.242, 5.737, 7.713], [5.286, 4.387, 8.652], [0.146, 2.568, 14.371], [10.488, 8.053, 6.667], [6.395, 3.799, 7.643], [2.894, 3.301, 11.532], [2.153, 3.563, 5.933], [6.019, 3.816, 10.034], [1.458, 9.929, 9.391], [1.541, 4.154, 11.91], [8.825, 5.439, 6.227], [1.306, 8.306, 9.264], [3.838, 4.085, 7.99], [4.754, 1.476, 10.434], [1.828, 5.726, 12.409], [0.274, 1.742, 6.223], [7.665, 2.543, 11.789], [7.465, 7.948, 12.174], [6.728, 1.001, 6.72], [0.624, 3.317, 6.467], [5.974, 8.664, 11.747], [7.942, 7.032, 9.873], [9.896, 10.185, 10.916], [6.477, 1.127, 8.348], [5.567, 0.354, 9.514], [3.934, 1.166, 12.84], [6.362, 9.876, 10.644], [5.184, 3.446, 12.633], [6.797, 8.0, 7.737], [10.49, 3.392, 9.515], [1.538, 8.068, 6.149], [9.853, 0.628, 8.418], [2.889, 5.972, 6.478], [6.051, 10.086, 6.296], [0.825, 7.075, 12.146], [0.552, 1.966, 10.107], [4.785, 4.361, 5.573], [5.871, 0.995, 14.726], [0.657, 4.424, 10.575], [4.722, 0.181, 13.849], [0.21, 0.406, 9.756], [9.567, 6.902, 5.929], [8.846, 3.551, 9.657], [7.167, 0.311, 15.586], [8.238, 6.661, 11.404], [9.976, 4.324, 5.898], [4.895, 9.647, 8.618], [7.15, 6.618, 8.53], [6.222, 2.207, 5.736], [7.72, 5.122, 11.558], [9.723, 6.679, 12.036], [7.487, 4.775, 5.464], [0.604, 3.731, 8.022], [3.409, 4.463, 6.456], [5.507, 8.925, 7.299], [6.265, 3.812, 6.022], [4.268, 2.401, 11.803], [4.924, 7.503, 11.64], [0.049, 7.833, 8.319], [0.729, 3.501, 13.13], [2.859, 7.511, 6.918], [7.068, 4.301, 16.498], [9.984, 9.557, 6.318], [7.85, 1.593, 16.227], [9.77, 0.587, 6.811], [8.875, 3.592, 22.522], [1.882, 8.843, 22.529], [7.125, 10.256, 23.007], [3.625, 1.197, 24.536], [10.061, 2.054, 20.396], [0.472, 0.697, 19.123], [8.774, 5.997, 20.154], [5.377, 2.344, 24.11], [1.645, 7.25, 19.3], [4.288, 4.618, 15.518], [3.63, 8.888, 24.487], [8.046, 8.535, 18.086], [4.987, 9.645, 18.725], [1.878, 6.121, 22.719], [7.128, 6.447, 24.531], [7.136, 4.961, 20.796], [7.127, 5.006, 23.006], [1.878, 3.593, 22.525], [10.477, 5.129, 20.83], [5.38, 3.59, 22.523], [3.626, 10.256, 23.01], [1.42, 2.022, 15.24], [8.877, 8.84, 22.525], [5.51, 5.702, 16.748], [0.128, 6.447, 24.534], [5.376, 0.869, 22.722], [7.127, 1.198, 24.532], [6.952, 10.32, 20.881], [8.525, 3.177, 17.298], [5.063, 2.012, 20.007], [8.876, 2.344, 24.107], [3.628, 3.638, 24.481], [3.88, 7.552, 20.484], [1.879, 7.592, 24.111], [1.877, 0.87, 22.721], [0.126, 1.198, 24.534], [3.629, 6.445, 24.532], [2.042, 2.131, 19.295], [1.877, 8.46, 16.368], [3.767, 4.789, 20.826], [0.127, 10.257, 23.01], [3.627, 5.006, 23.005], [8.199, 1.24, 20.216], [8.955, 0.016, 18.821], [3.29, 6.006, 19.268], [0.524, 3.701, 19.449], [7.531, 2.616, 19.016], [3.644, 10.112, 20.904], [4.119, 6.925, 17.717], [5.378, 7.593, 24.107], [1.877, 2.343, 24.109], [0.126, 8.889, 24.485], [5.536, 8.757, 20.426], [3.803, 1.176, 17.203], [9.322, 4.747, 18.6], [8.877, 0.868, 22.719], [2.088, 8.809, 20.463], [5.375, 8.841, 22.522], [3.776, 0.827, 19.151], [9.514, 7.484, 19.025], [5.378, 6.118, 22.717], [4.876, 4.644, 18.483], [7.125, 8.889, 24.482], [0.436, 10.029, 20.784], [7.127, 3.64, 24.483], [8.064, 10.035, 14.471], [0.124, 3.64, 24.48], [0.127, 5.008, 23.007], [8.878, 7.593, 24.11], [8.878, 6.12, 22.719], [7.102, 7.679, 19.811], [5.471, 3.863, 20.285], [0.542, 7.117, 17.443], [2.061, 9.992, 18.754], [7.089, 7.007, 17.159], [1.241, 7.626, 10.703], [2.832, 3.096, 16.708], [1.02, 8.108, 13.341], [5.697, 9.61, 13.062], [1.194, 9.883, 14.76], [1.799, 4.833, 18.275], [9.378, 8.288, 16.538], [10.417, 2.441, 17.862], [8.387, 0.388, 12.305], [4.11, 8.895, 16.719], [9.54, 3.446, 15.211], [7.094, 3.546, 14.165], [3.629, 9.944, 14.744], [7.518, 7.717, 14.933], [4.453, 5.954, 13.462], [6.674, 5.694, 14.05], [5.102, 7.346, 15.324]]}, "structure_after_r2SCAN": {"cell_angstrom": [10.5, 10.5, 30.0], "elements": "O O O O O O Si O Si Si Si O O O O O Si Si Si O O O O O O Si Si Si O O O Si O O O O Si O O O O Si O O O O Si Si O O Si Si O O Si O O O O O Si Si Si Si O O O Si O O O Si O O Hf O O Hf Hf Hf O O O Hf O O O O Hf O O O Hf O O Hf O O O O Hf O Hf O O Hf O O O O O O Hf Hf Hf O Hf Hf O O O Hf Hf O Hf O O O Hf O Hf O O O O O O O O Hf Hf O O Hf Dy O O O La O O La O O O La Dy O La O La La O O", "tags": "01000110010010111010110110011101111010000110111101110000110000011010101022221112112112212212212122211122122221112211111112221112121121212122221111111111111111111111", "positions_angstrom": [[2.609, 7.785, 8.502], [9.965, 1.139, 13.649], [5.663, 5.964, 8.718], [4.306, 8.141, 6.553], [8.296, 1.01, 6.39], [6.621, 9.463, 16.463], [7.524, 3.668, 10.648], [8.242, 5.737, 7.713], [5.286, 4.387, 8.652], [0.066, 2.487, 14.318], [10.488, 8.053, 6.667], [6.395, 3.799, 7.643], [2.813, 3.277, 11.497], [2.153, 3.563, 5.933], [5.986, 3.771, 10.012], [1.472, 9.924, 9.374], [1.459, 4.118, 11.892], [8.825, 5.439, 6.227], [1.304, 8.3, 9.268], [3.838, 4.085, 7.99], [4.692, 1.444, 10.387], [1.755, 5.685, 12.404], [0.274, 1.742, 6.223], [7.623, 2.499, 11.749], [7.405, 7.902, 12.132], [6.728, 1.001, 6.72], [0.624, 3.317, 6.467], [5.921, 8.6, 11.653], [7.958, 7.071, 9.841], [9.898, 10.124, 10.873], [6.477, 1.127, 8.348], [5.558, 0.349, 9.502], [3.801, 1.097, 12.759], [6.36, 9.861, 10.609], [5.108, 3.36, 12.57], [6.797, 8.0, 7.737], [10.459, 3.363, 9.5], [1.538, 8.068, 6.149], [9.853, 0.628, 8.418], [2.889, 5.972, 6.478], [6.051, 10.086, 6.296], [0.77, 7.037, 12.124], [0.546, 1.949, 10.102], [4.785, 4.361, 5.573], [5.718, 0.854, 14.632], [0.588, 4.414, 10.558], [4.562, 0.065, 13.744], [0.216, 0.388, 9.75], [9.567, 6.902, 5.929], [8.813, 3.482, 9.604], [7.024, 0.173, 15.471], [8.202, 6.634, 11.362], [9.976, 4.324, 5.898], [4.895, 9.647, 8.618], [7.15, 6.618, 8.53], [6.222, 2.207, 5.736], [7.688, 5.1, 11.443], [9.677, 6.634, 12.002], [7.487, 4.775, 5.464], [0.604, 3.731, 8.022], [3.409, 4.463, 6.456], [5.507, 8.925, 7.299], [6.265, 3.812, 6.022], [4.167, 2.34, 11.756], [4.926, 7.408, 11.455], [0.049, 7.833, 8.319], [0.64, 3.448, 13.092], [2.859, 7.511, 6.918], [6.983, 4.146, 16.423], [9.984, 9.557, 6.318], [7.7, 1.468, 16.095], [9.77, 0.587, 6.811], [8.777, 3.381, 22.326], [1.784, 8.632, 22.333], [7.028, 10.045, 22.812], [3.528, 0.986, 24.34], [10.016, 1.867, 20.247], [0.391, 0.513, 18.956], [8.691, 5.808, 20.003], [5.279, 2.133, 23.914], [1.548, 7.033, 19.148], [4.303, 4.457, 15.331], [3.533, 8.677, 24.292], [7.989, 8.387, 17.974], [4.89, 9.444, 18.553], [1.781, 5.91, 22.524], [7.03, 6.236, 24.336], [7.042, 4.782, 20.6], [7.029, 4.795, 22.81], [1.78, 3.382, 22.329], [10.398, 4.927, 20.647], [5.282, 3.379, 22.328], [3.529, 10.045, 22.815], [1.343, 1.95, 15.174], [8.779, 8.63, 22.33], [5.457, 5.575, 16.604], [0.031, 6.236, 24.338], [5.278, 0.658, 22.526], [7.03, 0.987, 24.336], [6.861, 10.127, 20.687], [8.434, 3.012, 17.214], [4.952, 1.821, 19.812], [8.778, 2.133, 23.911], [3.531, 3.428, 24.286], [3.787, 7.355, 20.294], [1.782, 7.381, 23.916], [1.78, 0.66, 22.525], [0.029, 0.988, 24.338], [3.531, 6.234, 24.336], [1.971, 1.944, 19.093], [1.809, 8.236, 16.282], [3.682, 4.591, 20.629], [0.03, 10.046, 22.814], [3.53, 4.795, 22.81], [8.146, 1.047, 20.107], [8.871, -0.165, 18.667], [3.208, 5.817, 19.086], [0.456, 3.502, 19.275], [7.451, 2.44, 18.94], [3.55, 9.907, 20.714], [4.057, 6.759, 17.56], [5.28, 7.382, 23.912], [1.78, 2.132, 23.914], [0.029, 8.678, 24.289], [5.434, 8.562, 20.246], [3.743, 0.942, 17.026], [9.247, 4.579, 18.431], [8.779, 0.657, 22.524], [1.989, 8.607, 20.281], [5.278, 8.63, 22.327], [3.681, 0.62, 18.974], [9.437, 7.309, 18.882], [5.28, 5.907, 22.521], [4.779, 4.444, 18.285], [7.027, 8.678, 24.286], [0.335, 9.828, 20.603], [7.03, 3.429, 24.288], [7.929, 9.93, 14.341], [0.027, 3.429, 24.285], [0.029, 4.797, 22.811], [8.78, 7.382, 23.915], [8.78, 5.909, 22.524], [7.011, 7.5, 19.638], [5.384, 3.66, 20.098], [0.455, 6.878, 17.308], [1.961, 9.791, 18.576], [7.032, 6.859, 17.01], [1.231, 7.602, 10.696], [2.895, 2.945, 16.577], [0.907, 8.072, 13.315], [5.52, 9.503, 12.947], [1.042, 9.766, 14.82], [1.714, 4.646, 18.063], [9.332, 8.154, 16.406], [10.292, 2.223, 17.727], [8.348, 0.322, 12.23], [4.036, 8.731, 16.567], [9.443, 3.341, 15.155], [6.974, 3.377, 14.164], [3.47, 9.805, 14.615], [7.487, 7.589, 14.827], [4.459, 5.832, 13.301], [6.673, 5.558, 13.944], [5.033, 7.202, 15.16]]}, "notes_on_the_results": {"known_limit": "Where our DFT code holds a lanthanide's 4f shell in the core, it uses pslibrary's PAW files with an added f projector. That projector was set by agreement with VASP, so a repeat in VASP isn't wholly independent. "}, "run_times": ["melt and quench of 2 cells with the learned potential PET-MAD, 64 runs (164 atoms): 2,838 to 6,521 s each on 4 vCPUs (AMD EPYC, Intel Xeon).", "r²SCAN relaxation in our DFT code, 127 runs (164 atoms): 148 to 838 s each on 16 vCPUs (AMD EPYC, Intel Xeon).", "HSE06 single point in our DFT code, 4 runs (164 atoms): 502 to 893 s each on 16 vCPUs (AMD EPYC, Intel Xeon)."]}